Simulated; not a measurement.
{"formula": "B0.969Ga0.031N", "space_group": "F-43m", "property": "random alloy", "of": {"alloy": "B1-xGaxN", "x": 0.031}, "method": {"name": "r²SCAN on a special quasirandom cell of 130 atoms, at 0 K and without the entropy of mixing; the gap is HSE06's without spin–orbit coupling, self-consistent on one k-point, plus what a dense mesh adds in the end members, and with degenerate band edges averaged", "program": "The DFT code, and icet 4.0 for the arrangement", "known_error": "In our tests on 14 alloys of tetrahedral semiconductors, the gap (with spin–orbit coupling, where that was calculated) was on average 0.2 eV narrower than the measured one (mostly at low temperature)."}, "notes": ["In our tests two codes' mixing energies differed by up to 1.3 meV per atom, which here would be 0.09 eV in the interaction parameter.", "The cell holds only 2 Ga atoms, so it is a rough stand-in for a random alloy, above all for the bowing.", "The distances are means over each shared site's 4 nearest atoms.", "Our list of phases has no other structure of this formula, so none was compared."], "structure": {"cell": {"a": 3.64}, "sites": [[{"B": 0.969, "Ga": 0.031}, "4a", 0, 0, 0], ["N", "4c", 0.25, 0.25, 0.25]], "relaxed_in": "r²SCAN", "starting_structure": "one between the relaxed BN and GaN, both begun in the structure of BN, which is a measured one from the Crystallography Open Database"}, "values": {"band_gap_eV": 5.71, "band_gap_with_spin_orbit_eV": 5.71, "gap_type": "indirect", "valence_top_at": "Γ", "conduction_bottom_at": "X", "bowing_at_this_x_eV": 1.44, "end_members_gaps_in_this_structure_eV": {"BN": 5.79, "GaN": 3.0}, "mixing_energy_meV_per_atom": 47.4, "interaction_parameter_eV_per_shared_site": 3.182, "formation_energy_eV_per_atom": -1.252, "density_g_per_cm3": 3.67, "volume_Å3_per_atom": 6.03, "volume_above_vegards_law_percent": 0.2, "mean_nearest_neighbour_distances_Å": {"B–N": 1.57, "Ga–N": 1.8}}, "ground_state": {"method": "r²SCAN", "program": "dft", "energy_above_hull_meV_per_atom": 105}, "notes_on_the_results": {"notes": ["The bowing is of the gap from Γ to X, which is 5.79 eV in BN and 4.45 in GaN.", "Among measured and predicted phases the hull is of BN (P6_3/mmc) and GaN (P6_3mc), and lies 58 meV per atom below the end members in this structure, from which the mixing energy is taken.", "The structure is the supercell's average, in BN's symmetry, and the atoms lie up to 0.23 Å from its sites. A learned potential took the relaxation's first steps, and DFT finished it.", "The formation energy is relative to α-rhombohedral B, α-Ga and N₂ molecules."]}, "run_times": {"this_property": ["r²SCAN single point, 6 runs (2 atoms): from 4 s (9×9×9 k-mesh, spin-polarised) to 7 s (520 k-points) on 4 vCPUs, summing to 29 s.", "r²SCAN relaxation, 2 runs (2 atoms): 3 s (9×9×9 k-mesh, 5 steps) and 6 s (7×7×7 k-mesh, 4 steps) on 4 vCPUs (AMD EPYC).", "r²SCAN relaxation (130 atoms, 2×2×2 k-mesh, 5 steps): 32 s on 16 vCPUs (AMD EPYC).", "r²SCAN single point with band energies, 6 runs (2 atoms): from 2 s (9×9×9 k-mesh, bands at 5 k-points) to 5 s (65 k-points, bands at 3 k-points) on 4 vCPUs, summing to 23 s.", "r²SCAN single point with band energies (130 atoms, 1 k-point, bands at 16 k-points): 40 s on 16 vCPUs (AMD EPYC).", "The learned potential PET-MAD, first guess at the structure, which DFT may not use (2 atoms): 13 s on 4 vCPUs (AMD EPYC).", "The learned potential PET-MAD, relaxations of the shaken end members, with the choice of their supercell (130 atoms): 61 s on 4 vCPUs (AMD EPYC).", "HSE06 single point with band energies, 4 runs (2 atoms, bands at 3 k-points): from 6 s (7×7×7 k-mesh) to 7 s (65 k-points) on 16 vCPUs, summing to 27 s.", "icet and the learned potential PET-MAD, search for a special quasirandom structure, and its relaxation to start DFT from (130 atoms): 44 s on 4 vCPUs (AMD EPYC).", "r²SCAN+SOC single point with band energies, 2 runs (2 atoms, 65 k-points, bands at 3 k-points): 5 to 7 s each on 4 vCPUs (AMD EPYC).", "HSE06 single point with unfolded bands (130 atoms, 1 k-point, bands at 3 k-points): 4.8 min on 16 vCPUs (AMD EPYC).", "Together these used 1.9 vCPU-hours.", "Its runs, timed or not, include those on its pure end members."]}}